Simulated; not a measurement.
{"material": "amorphous SiO₂/largely crystalline HfO₂ with an oxide layer of 50% Cs and 50% Nb", "family": "dipole layers between amorphous silica and largely crystalline hafnia", "design": {"dopant": "Cs", "codopant": "Nb", "share": 50}, "added_cations_1e14_per_cm2": {"Cs": 3.63, "Nb": 3.63}, "method": "Learned potentials made this structure. NEP89 quenched the two films, and PET-MAD relaxed them, and then, with every mass set to 25 u, melted the middle of the stack at 5000 K, held it at 3200 K for 4.5 ps, cooled it to 1400 K in 9 ps and then to 100 K, and relaxed it. r²SCAN at 500 eV (PAW, Γ point, dipole correction) then relaxed it for up to 12 steps, towards 0.12 eV/Å. Atoms tagged 0 stayed where the potentials put them, and those tagged 2 moved as one body. The undoped stacks' and crystalline oxides' values were calculated beforehand in the DFT code, with the same PAW files. A threshold shift is the vacuum step of a blank, which is the same stack with a layer of HfO₂, less this stack's.", "check_against_measurements": "This method missed its check: for six elements, differences between mean shifts were 0.32 V off, where 0.25 was allowed and predicting no change gives 0.44. That supports a large change's direction, and not its size. The other quantities are unchecked. No measured shift was compared for Cs. No measured shift was compared for Nb.", "limits": "There is no silicon channel, gate metal or fixed charge, and the layer was put at the interface by hand. The potentials have no explicit long-range electrostatics. PET-MAD's energies favour large dipoles more than r²SCAN's do, so it probably exaggerates differences between layers. The slab's free faces can set its gap. The melt's height is fixed by an assumed volume for each oxide, which the added thickness mostly repeats.", "note": "This is one small glass. Its step scatters from glass to glass by 0.6 to 1.2 V, depending on the layer, so only the mean of many is a prediction. A state's shares are as the DFT code divides it among the atoms, and another division would give other shares.", "zero_of_the_shifts": "The blank only adds HfO₂ to HfO₂, which should shift nothing, yet its vacuum step lies 0.26 ± 0.05 V from that of the stack with no layer, for an unknown cause. So the zero of these shifts is unsure by about that much, and those from the blank were mostly more negative than the measured ones.", "threshold_shift_of_all_cells_V": {"mean": -1.12, "standard_error": 0.103, "cells": 126, "mean_from_the_stack_with_no_layer": -0.86}, "r2SCAN": {"vacuum_step_hafnia_less_silica_eV": 0.545, "slab_gap_eV": 3.18, "highest_filled_state_shares": {"Si": 0.03, "O": 0.93, "Hf": 0.0, "Cs": 0.02, "Nb": 0.02}, "lowest_empty_state_shares": {"Si": 0.02, "O": 0.33, "Hf": 0.01, "Cs": 0.0, "Nb": 0.64}, "threshold_shift_V": -2.85, "largest_force_left_eV_per_angstrom": 0.098, "dopants": {"Cs": {"effective_coordination_number": 6.52, "oxygen_bond_angstrom": 3.106, "share_of_its_oxygens_on_Si": 0.68, "share_of_its_oxygens_on_Hf": 0.28}, "Nb": {"effective_coordination_number": 4.96, "oxygen_bond_angstrom": 1.942, "share_of_its_oxygens_on_Si": 0.26, "share_of_its_oxygens_on_Hf": 0.58}}, "Si_O_Si_bridges": 44, "oxygens_on_one_Si": 8, "O_O_bonds": 0}, "structure_from_the_learned_potentials": {"cell_angstrom": [10.5, 10.5, 30.0], "elements": "Si O Si Si Si O O Si O O Si O O O O O Si O Si O O O O Si O Si Si O O O O Si O O O Si Si Si O O O Si Si Si Si O Si O O O O O O Si O O Si O O O O O O O O O Si O O Si O O Hf Hf O O O O Hf O Hf O O O O O O O Hf O O O O Hf Hf O O O Hf Hf O O Hf Hf O O O Hf O O O O O O O Hf Hf O Hf O O O O O O O O Hf O Hf O Hf Hf O O Hf O Hf O Hf O Hf Hf O Cs O O O Nb O O O Cs O O Nb Nb Cs O Cs O O O Nb", "tags": "00010100000110000111010101100011010000111011011010101100001101001110101121222121112211121121222212212221221122112221221111221112121121122122111111111111111111111111", "positions_angstrom": [[4.517, 4.554, 6.213], [3.075, 4.313, 6.906], [4.161, 9.939, 6.23], [9.392, 4.253, 12.058], [8.043, 7.101, 6.296], [4.07, 0.09, 10.24], [4.951, 3.144, 5.557], [3.866, 0.668, 8.711], [1.1, 3.578, 8.573], [8.564, 9.489, 8.662], [5.426, 1.963, 6.574], [1.134, 1.191, 12.554], [1.733, 2.92, 14.524], [9.339, 2.092, 8.301], [1.422, 2.11, 6.466], [8.844, 5.83, 5.699], [1.598, 0.598, 7.047], [7.888, 4.471, 12.618], [3.314, 9.167, 10.782], [0.755, 7.787, 11.815], [9.036, 8.365, 6.358], [8.395, 8.757, 11.167], [6.899, 2.22, 7.139], [0.634, 6.71, 13.062], [2.257, 0.732, 8.525], [5.098, 6.546, 11.145], [9.442, 9.006, 9.984], [7.51, 6.721, 7.793], [4.508, 1.939, 7.928], [8.569, 0.456, 6.404], [10.295, 7.7, 9.451], [1.148, 7.362, 10.281], [5.689, 4.797, 7.32], [2.022, 3.58, 11.921], [2.621, 10.382, 6.011], [6.006, 6.187, 8.092], [9.541, 4.578, 6.415], [8.461, 1.982, 6.92], [4.438, 8.069, 11.183], [5.778, 6.234, 9.688], [2.334, 8.352, 9.754], [9.264, 9.726, 7.194], [1.782, 3.729, 16.007], [2.446, 5.127, 11.628], [1.624, 3.633, 7.02], [10.084, 3.149, 13.002], [0.734, 10.178, 12.069], [5.227, 0.574, 5.759], [6.066, 6.437, 12.399], [0.638, 4.596, 6.156], [3.998, 5.33, 11.289], [5.017, 7.252, 7.371], [10.033, 9.686, 13.067], [8.414, 9.179, 12.805], [9.304, 4.631, 8.048], [4.519, 5.859, 5.222], [5.155, 7.275, 5.745], [0.322, 10.137, 7.239], [10.08, 5.671, 12.353], [8.033, 7.759, 13.552], [6.736, 7.377, 5.361], [0.034, 10.125, 10.552], [4.384, 8.617, 5.324], [4.37, 9.854, 7.87], [1.621, 5.808, 10.361], [9.569, 3.684, 10.496], [1.148, 2.719, 13.038], [8.979, 3.137, 5.898], [7.481, 10.411, 13.066], [10.008, 3.449, 8.933], [2.351, 9.69, 11.987], [2.097, 5.952, 12.988], [3.712, 2.907, 23.258], [3.675, 3.825, 19.395], [8.956, 1.496, 22.772], [3.714, 1.535, 24.732], [1.965, 4.025, 22.955], [7.179, 2.647, 21.079], [0.214, 2.911, 23.253], [3.757, 7.912, 21.073], [9.036, 1.289, 20.606], [6.01, 5.145, 14.934], [5.461, 1.497, 22.772], [3.71, 6.795, 24.703], [3.352, 3.8, 16.425], [3.749, 2.647, 21.144], [9.094, 10.386, 18.993], [1.968, 9.282, 22.944], [5.49, 6.652, 20.597], [1.906, 10.256, 19.155], [7.213, 4.356, 24.776], [0.174, 0.05, 20.892], [3.709, 4.353, 24.778], [0.216, 8.165, 23.224], [5.461, 5.503, 24.342], [8.961, 4.022, 22.961], [7.024, 9.746, 17.296], [3.719, 9.591, 24.762], [8.966, 0.241, 24.35], [1.951, 6.409, 20.542], [5.461, 4.023, 22.966], [0.215, 4.356, 24.771], [7.216, 8.162, 23.228], [7.253, 9.25, 19.265], [0.212, 6.795, 24.696], [5.458, 6.75, 22.75], [3.862, 5.369, 20.716], [8.944, 6.55, 20.653], [5.47, 9.28, 22.947], [1.965, 6.755, 22.746], [2.086, 7.828, 19.174], [2.055, 5.041, 19.006], [7.21, 1.537, 24.733], [0.217, 9.593, 24.762], [0.215, 1.536, 24.723], [0.357, 3.788, 18.948], [3.717, 8.163, 23.226], [7.21, 6.796, 24.704], [7.107, 3.68, 19.136], [7.241, 5.437, 20.177], [8.991, 2.802, 19.174], [0.253, 2.611, 21.061], [8.957, 6.752, 22.746], [7.22, 9.592, 24.767], [8.624, 5.897, 15.257], [9.881, 5.29, 17.807], [0.219, 7.856, 21.031], [1.964, 5.503, 24.334], [0.05, 5.35, 20.481], [7.21, 2.909, 23.259], [5.311, 1.763, 16.27], [0.173, 9.054, 19.309], [8.962, 5.503, 24.337], [3.669, 0.08, 20.883], [2.074, 2.527, 19.187], [5.468, 0.241, 24.351], [1.969, 1.499, 22.77], [5.45, 3.826, 16.468], [8.965, 9.28, 22.945], [1.968, 0.241, 24.348], [5.407, 2.534, 19.175], [1.881, 1.214, 20.682], [5.473, 1.234, 20.701], [7.249, 3.538, 17.185], [3.489, 7.196, 15.753], [0.76, 3.053, 17.044], [5.106, 9.628, 15.243], [1.238, 5.268, 15.814], [7.352, 5.94, 13.839], [8.845, 7.867, 19.197], [5.441, 7.9, 19.104], [3.754, 9.471, 17.521], [4.62, 1.098, 13.367], [5.36, 10.375, 19.148], [0.075, 7.965, 17.227], [5.324, 10.409, 16.802], [3.603, 9.237, 19.421], [7.264, 1.305, 10.64], [0.321, 7.277, 14.485], [9.15, 0.935, 15.879], [5.175, 4.79, 18.26], [7.269, 0.134, 20.768], [7.165, 7.872, 21.136], [10.234, 6.393, 16.338]]}, "structure_after_r2SCAN": {"cell_angstrom": [10.5, 10.5, 30.0], "elements": "Si O Si Si Si O O Si O O Si O O O O O Si O Si O O O O Si O Si Si O O O O Si O O O Si Si Si O O O Si Si Si Si O Si O O O O O O Si O O Si O O O O O O O O O Si O O Si O O Hf Hf O O O O Hf O Hf O O O O O O O Hf O O O O Hf Hf O O O Hf Hf O O Hf Hf O O O Hf O O O O O O O Hf Hf O Hf O O O O O O O O Hf O Hf O Hf Hf O O Hf O Hf O Hf O Hf Hf O Cs O O O Nb O O O Cs O O Nb Nb Cs O Cs O O O Nb", "tags": "00010100000110000111010101100011010000111011011010101100001101001110101121222121112211121121222212212221221122112221221111221112121121122122111111111111111111111111", "positions_angstrom": [[4.517, 4.554, 6.213], [3.075, 4.313, 6.906], [4.161, 9.939, 6.23], [9.399, 4.277, 11.988], [8.043, 7.101, 6.296], [4.12, 0.106, 10.222], [4.951, 3.144, 5.557], [3.866, 0.668, 8.711], [1.1, 3.578, 8.573], [8.564, 9.489, 8.662], [5.426, 1.963, 6.574], [1.064, 1.262, 12.395], [2.14, 2.972, 14.189], [9.339, 2.092, 8.301], [1.422, 2.11, 6.466], [8.844, 5.83, 5.699], [1.598, 0.598, 7.047], [7.9, 4.328, 12.552], [3.352, 9.186, 10.744], [0.904, 7.748, 11.609], [9.036, 8.365, 6.358], [8.52, 8.622, 11.13], [6.899, 2.22, 7.139], [0.59, 6.647, 12.78], [2.257, 0.732, 8.525], [5.147, 6.571, 11.12], [9.502, 8.971, 9.93], [7.51, 6.721, 7.793], [4.508, 1.939, 7.928], [8.569, 0.456, 6.404], [10.394, 7.74, 9.275], [1.264, 7.383, 10.07], [5.689, 4.797, 7.32], [2.134, 3.482, 11.534], [2.621, 10.382, 6.011], [6.006, 6.187, 8.092], [9.541, 4.578, 6.415], [8.461, 1.982, 6.92], [4.438, 8.068, 11.178], [5.793, 6.237, 9.664], [2.438, 8.422, 9.618], [9.264, 9.726, 7.194], [2.036, 3.667, 15.735], [2.49, 5.064, 11.356], [1.624, 3.633, 7.02], [10.344, 3.43, 12.982], [0.757, 10.219, 11.97], [5.227, 0.574, 5.759], [6.194, 6.474, 12.285], [0.638, 4.596, 6.156], [4.061, 5.347, 11.257], [5.017, 7.252, 7.371], [10.15, 9.61, 12.98], [8.511, 9.153, 12.742], [9.304, 4.631, 8.048], [4.519, 5.859, 5.222], [5.155, 7.275, 5.745], [0.322, 10.137, 7.239], [9.878, 5.818, 12.03], [8.081, 7.803, 13.558], [6.736, 7.377, 5.361], [0.054, 10.136, 10.462], [4.384, 8.617, 5.324], [4.37, 9.854, 7.87], [1.759, 5.829, 10.078], [9.585, 3.604, 10.482], [1.322, 2.789, 12.813], [8.979, 3.137, 5.898], [7.663, 10.463, 12.878], [10.008, 3.449, 8.933], [2.363, 9.736, 11.908], [1.937, 5.718, 12.726], [3.975, 2.677, 22.552], [3.894, 3.671, 18.752], [9.218, 1.266, 22.067], [3.977, 1.305, 24.027], [2.228, 3.795, 22.25], [7.404, 2.417, 20.388], [0.476, 2.68, 22.548], [4.039, 7.691, 20.37], [9.265, 1.036, 19.932], [6.104, 5.156, 14.721], [5.723, 1.266, 22.066], [3.973, 6.564, 23.998], [3.564, 3.633, 16.328], [4.026, 2.411, 20.427], [9.331, 10.209, 18.306], [2.23, 9.052, 22.238], [5.751, 6.39, 19.853], [2.172, 10.068, 18.454], [7.475, 4.125, 24.071], [0.43, -0.146, 20.223], [3.972, 4.122, 24.073], [0.478, 7.935, 22.519], [5.723, 5.273, 23.636], [9.224, 3.792, 22.256], [7.225, 9.494, 16.572], [3.981, 9.361, 24.057], [9.228, 0.01, 23.644], [2.239, 6.245, 19.912], [5.723, 3.793, 22.261], [0.477, 4.125, 24.065], [7.478, 7.931, 22.523], [7.481, 9.034, 18.587], [0.474, 6.565, 23.99], [5.721, 6.52, 22.044], [4.079, 5.163, 20.117], [9.252, 6.354, 19.937], [5.732, 9.049, 22.242], [2.227, 6.524, 22.04], [2.406, 7.634, 18.49], [2.253, 4.862, 18.419], [7.472, 1.307, 24.028], [0.479, 9.362, 24.057], [0.477, 1.306, 24.018], [0.587, 3.591, 18.577], [3.979, 7.932, 22.52], [7.472, 6.565, 23.999], [7.409, 3.524, 18.603], [7.566, 5.219, 19.656], [9.235, 2.58, 18.546], [0.499, 2.393, 20.381], [9.219, 6.521, 22.041], [7.482, 9.362, 24.062], [8.821, 5.717, 15.005], [10.004, 5.253, 17.584], [0.495, 7.663, 20.313], [2.227, 5.273, 23.629], [0.368, 5.125, 20.05], [7.472, 2.679, 22.554], [5.589, 1.664, 15.69], [0.435, 8.903, 18.645], [9.225, 5.273, 23.631], [3.939, -0.163, 20.19], [2.3, 2.344, 18.574], [5.73, 0.011, 23.646], [2.231, 1.268, 22.065], [5.706, 3.681, 16.128], [9.228, 9.05, 22.239], [2.231, 0.011, 23.643], [5.664, 2.405, 18.414], [2.161, 0.972, 19.998], [5.706, 1.058, 19.973], [7.545, 3.476, 16.623], [3.66, 7.196, 14.961], [0.875, 2.975, 16.571], [5.231, 9.641, 14.502], [1.535, 5.226, 15.56], [7.491, 5.928, 13.717], [9.08, 7.71, 18.511], [5.678, 7.73, 18.414], [4.03, 9.273, 16.817], [4.677, 1.392, 13.03], [5.61, 10.236, 18.422], [0.406, 7.862, 16.745], [5.569, 10.256, 16.121], [3.88, 9.007, 18.729], [7.33, 1.295, 10.559], [0.361, 7.181, 14.214], [9.223, 1.178, 15.538], [5.545, 4.78, 17.907], [7.496, -0.077, 20.079], [7.405, 7.664, 20.404], [10.471, 6.244, 16.056]]}, "run_times": ["melt and quench of 2 cells with the learned potential PET-MAD, 64 runs (164 atoms): 2,175 to 7,073 s each on 4 vCPUs (AMD EPYC, Intel Xeon).", "r²SCAN relaxation, 127 runs (164 atoms): 113 to 1,420 s each on 16 vCPUs (AMD EPYC, Intel Xeon).", "HSE06 single point, 4 runs (164 atoms): 481 to 994 s each on 16 vCPUs (AMD EPYC, Intel Xeon)."]}